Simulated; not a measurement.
{"formula": "MgNiAl4", "space_group": "Cmcm", "property": "electric field gradients and quadrupole couplings", "method": {"name": "r²SCAN", "program": "our DFT code", "known_error": "In our tests on 74 crystals, 83 quadrupole couplings of various elements lay typically 10% from the measured ones, and within 25% four times in five, though small ones can be far off."}, "notes": ["The gradients are for atoms at rest. Vzz is the tensor's principal value of largest size. A coupling is the size of eQVzz/h, for the isotope's tabulated quadrupole moment Q (Stone, IAEA, INDC(NDS)-0833, 2021). A site's number counts its element's sites in the structure's order.", "The gradient at Ni is less sure than the known error says. In our repeats of gradients over 0.3 × 10²¹ V/m² that passed our other checks, our DFT code's and VASP's sizes differed by over a quarter at 17 of 48 sites of Ni and 12 of 44 of Ir, against 4% of all others."], "caution": "Some of these results are doubtful; see the notes after them.", "structure": {"cell": {"a": 3.831, "b": 14.405, "c": 7.058}, "sites": [["Mg", "4c", 0, 0.3739, 0.25], ["Ni", "4c", 0, 0.7383, 0.25], ["Al", "4a", 0, 0, 0], ["Al", "4c", 0, 0.5745, 0.25], ["Al", "8f", 0, 0.1877, 0.0579]], "relaxed_in": "r²SCAN", "starting_structure": "a calculated one from the Alexandria database"}, "values": {"sites": {"Mg": {"Vzz_1e21_V_per_m2": 1.7, "asymmetry": 0.41, "isotope": "25Mg", "quadrupole_coupling_size_MHz": 8.18, "highest_NQR_line_MHz": 2.38}, "Ni": {"Vzz_1e21_V_per_m2": 1.52, "asymmetry": 0.02, "isotope": "61Ni", "quadrupole_coupling_size_MHz": 5.94, "highest_NQR_line_MHz": 2.97}, "Al1": {"Vzz_1e21_V_per_m2": -2.82, "asymmetry": 0.5, "Vzz_axis": "towards a neighbouring Al", "isotope": "27Al", "quadrupole_coupling_size_MHz": 10.0, "highest_NQR_line_MHz": 2.87}, "Al2": {"Vzz_1e21_V_per_m2": -2.81, "asymmetry": 0.38, "Vzz_axis": "along b (towards a neighbouring Ni)", "isotope": "27Al", "quadrupole_coupling_size_MHz": 9.95, "highest_NQR_line_MHz": 2.91}, "Al3": {"Vzz_1e21_V_per_m2": 1.51, "asymmetry": 0.84, "Vzz_axis": "at 68° to its shortest bond (to Ni)", "isotope": "27Al", "quadrupole_coupling_size_MHz": 5.35, "highest_NQR_line_MHz": 1.45}}}, "ground_state": {"method": "r²SCAN", "program": "our DFT code", "energy_above_hull_meV_per_atom": 29, "magnetic_order": "none"}, "notes_on_the_results": {"notes": ["By Löwdin's projections, Al1's p orbital along the axis of Vzz holds 0.81 electrons, and the two across it 0.75 each on average; Al2's p orbital along the axis of Vzz holds 0.91 electrons, and the two across it 0.68 each on average; Al3's p orbital along the axis of Vzz holds 0.79 electrons, and the two across it 0.86 each on average. These counts move charge from anions to cations, so they compare only between sites with like neighbours, and to about 0.03 electron. In our tests such counts followed large changes of a gradient, but not always those of about 10%.", "At Mg and Ni, a coarser mesh of k-points may change the gradient by up to a quarter, or by 0.04 × 10²¹ V/m² where it is small.", "Where the asymmetry is near 1, Vzz's sign and axis say little.", "The remaining notes are on the crystal's structure and ground state.", "The crystal lies 29 meV per atom above another structure of this formula, one from Alexandria in space group Pmma."]}, "run_times": {"this_property": ["Our DFT code, r²SCAN single point with electric field gradients, 2 runs (12 atoms): 7 s (540 k-points) and 9 s (1,120 k-points) on 16 vCPUs (AMD EPYC).", "Our DFT code, r²SCAN single point (12 atoms, 540 k-points): 9 s on 16 vCPUs (AMD EPYC).", "Together these used 6.7 vCPU-minutes."]}}